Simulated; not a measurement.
{"formula": "Sr2MgPt4In3", "space_group": "P-4m2", "property": "orbital make-up of the electronic states", "method": {"name": "r²SCAN, with Löwdin's projections of the states", "program": "our DFT code", "known_error": "In our tests on 61 crystals, our DFT code and VASP agreed within 0.05 eV on a centre and 1 point on a share nine times in ten, but another choice of orbitals often changes a share by 10 to 60% of itself, and typically moves a centre by 0.1 eV, or by 0.3 for an early metal's d and 0.7 for a metal's p."}, "notes": ["Our DFT code projects the states on free atoms' orbitals, made orthogonal by Löwdin's method, and our own script averages over energy, so counts and shares are approximate.", "A shell's centre is the mean energy of the middle 80% of its filled states, over all its element's atoms, and its marks are the means around their 10% and 90% points. Its count includes its share of the bonds, so a formally empty shell has one too.", "Energies are from the Fermi level, and states are counted down to −12 eV, or −17 for In 5s and In 5p. A shell may have gaps between its marks, so its centre is a mean and needn't be a level. Weight in a distant band can pull a mark far out, and the centre too.", "Densities of states are of both spins, and are converged to about 5%, except beside narrow peaks and in dips. Those at the Fermi level are averaged over about 0.1 eV, so beside a steep edge they take in its tail.", "The rest of the states lies in shells that aren't named, such as most elements' outer s, or in no orbital, as between the atoms. Most metals' empty p shells aren't projected on, so their neighbours' counts and shares take in part of that weight.", "The empty d shell of Sr is projected on for the shares, and not for the counts.", "The d shell of Sr is wide enough to take in part of the neighbours' states, so its weight at the Fermi level can be too high.", "These states are calculated without spin–orbit coupling, which would split In 5p and Pt 5d."], "values": {"filled_shells": {"Pt 5d": {"electrons_per_atom": 9.2, "centre_eV": -3.07, "lower_mark_eV": -4.2, "upper_mark_eV": -2.1}, "In 5s": {"electrons_per_atom": 1.4, "centre_eV": -5.96, "lower_mark_eV": -7.8, "upper_mark_eV": -1.4}, "In 5p": {"electrons_per_atom": 2.4, "centre_eV": -3.02, "lower_mark_eV": -5.3, "upper_mark_eV": -0.4}}, "states_at_the_fermi_level_per_eV_per_atom": 0.45, "mean_states_per_eV_per_atom_in_ranges_from_the_fermi_level": {"−1.5 to 0 eV": 0.36, "−0.3 to 0 eV": 0.45, "0 to 0.3 eV": 0.48, "0 to 1.5 eV": 0.47}, "shares_at_the_fermi_level_percent": {"In 5p": 36, "Pt 5d": 24, "Sr 4d": 16, "In 5s": 6, "the rest": 17}, "states_at_the_fermi_level_per_eV_per_atom_of_its_element": {"Sr 4d": 0.36, "Pt 5d": 0.27, "In 5s": 0.096, "In 5p": 0.53}}, "structure": {"cell": {"a": 4.631, "c": 10.77}, "sites": [["Sr", "2g", 0, 0.5, 0.2627], ["Mg", "1a", 0, 0, 0], ["Pt", "1c", 0.5, 0.5, 0.5], ["Pt", "1d", 0, 0, 0.5], ["Pt", "2g", 0, 0.5, 0.8704], ["In", "1b", 0.5, 0.5, 0], ["In", "2g", 0, 0.5, 0.6245]], "relaxed_in": "r²SCAN", "starting_structure": "a calculated one from the Alexandria database"}, "ground_state": {"method": "r²SCAN", "program": "our DFT code", "energy_above_hull_meV_per_atom": 57, "magnetic_order": "none"}, "notes_on_the_results": {"notes": ["Within 1.5 eV of the Fermi level the density of states, per eV and atom and averaged over about 0.1 eV, is highest (0.55) at +0.70 eV. Within 1.5 eV of the Fermi level it is lowest (0.21) at −0.95 eV."]}, "run_times": {"this_property": ["Our DFT code, r²SCAN single point with density of states, 2 runs (10 atoms, 256 k-points, 1,176-point k-mesh for the density of states): 40 to 43 s each on 16 vCPUs (AMD EPYC).", "Of these, the runs added for the analysis of the shells (methods run: r²SCAN) used 11 vCPU-minutes.", "Of these, the runs added for the analysis of the Fermi level (methods run: r²SCAN) used 11 vCPU-minutes.", "A calculation may also rest on runs that weren't added for it."]}}